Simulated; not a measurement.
{"formula": "CrVO3", "space_group": "P1", "property": "band gap", "method": {"name": "HSE06, without phonons or spin–orbit coupling", "program": "dft", "known_error": "In our tests on 44 magnetic insulators of 3d metals, HSE06 missed the measured gap, mostly an edge of absorption, by 0.7 eV on average, and was usually too wide."}, "notes": ["The least direct gap is taken within one spin.", "HSE06's band edges were sought on its k-mesh, at points where the ground state's bands lie at or near their edges, and where its own levels pointed to a narrower gap. So a place that symmetry doesn't fix is usually taken from those bands, and is only rough.", "Excitations within a partly filled d shell can absorb light far below this gap.", "Coordinates of k are in the reciprocal axes of the conventional cell.", "The remaining notes are on the crystal's structure and ground state.", "r²SCAN+U can choose the wrong magnetic order, or give one to a crystal that really has none."], "caution": "The crystal's structure or ground state is in some doubt; see the notes after the results.", "values": {"band_gap_eV": 2.58, "gap_type": "indirect, but nearly direct", "valence_top_at": "near k = (0.04, 0.17, 0)", "conduction_bottom_at": "zone-boundary point k = (0, 0, 0.5)", "least_direct_gap_eV": 2.6, "least_direct_gap_at": "zone-boundary point k = (0, 0, 0.5)", "sizes_of_the_largest_moments_within_atomic_spheres_μB": {"Cr": 2.45, "V": 1.5}}, "structure": {"cell": {"a": 5.008, "b": 5.411, "c": 8.637, "alpha": 74.75, "beta": 89.98, "gamma": 62.7}, "sites": [["Cr", "1a", 0, 0, 0], ["Cr", "1a", 0.0432, 0.9187, 0.3503], ["Cr", "1a", 0.5005, 0.0025, 0.5023], ["Cr", "1a", 0.7907, 0.4171, 0.6002], ["V", "1a", 0.2412, 0.5086, 0.75], ["V", "1a", 0.2994, 0.4049, 0.1015], ["V", "1a", 0.5414, 0.9097, 0.8513], ["V", "1a", 0.7507, 0.5101, 0.253], ["O", "1a", 0.0519, 0.2054, 0.148], ["O", "1a", 0.0526, 0.2071, 0.4557], ["O", "1a", 0.0799, 0.21, 0.7998], ["O", "1a", 0.4517, 0.7113, 0.0506], ["O", "1a", 0.4894, 0.7129, 0.3989], ["O", "1a", 0.4981, 0.7123, 0.7024], ["O", "1a", 0.5482, 0.2104, 0.649], ["O", "1a", 0.5524, 0.2069, 0.952], ["O", "1a", 0.5953, 0.2071, 0.3025], ["O", "1a", 0.9513, 0.7108, 0.5489], ["O", "1a", 1.0004, 0.7037, 0.8997], ["O", "1a", 0.9956, 0.7105, 0.2048]], "relaxed_in": "r²SCAN+U (U = 1 eV on Cr and 1 eV on V)", "starting_structure": "a calculated one from the Materials Project"}, "ground_state": {"method": "r²SCAN+U", "program": "dft", "energy_above_hull_meV_per_atom": 7, "band_gap_eV": 1.1, "magnetic_order": "ferrimagnetic", "kind_of_order_is_decided_in_this_method": false}, "notes_on_the_results": {"notes": ["Both edges belong to the majority spin.", "The remaining notes are on the crystal's structure and ground state.", "The magnetic order is undecided, since the lowest states are too close to rank with confidence.", "The gap depends on the order: in r²SCAN+U and on the same k-points, another state, with opposed spins and no net moment, has a gap that is 0.31 eV wider."]}, "run_times": {"this_property": ["HSE06 single point with band energies (20 atoms, 48 k-points, bands at 5 k-points, spin-polarised): 2.3 min on 16 vCPUs (AMD EPYC)."]}}